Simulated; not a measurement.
{"formula": "K4SnO4", "space_group": "P-1", "property": "point defect", "of": {"defect": "K vacancy", "site": ["K", "2i", 0.2573, 0.9129, 0.3314]}, "method": {"name": "r²SCAN supercell at one k-point, searched from several starting structures in PBEsol, corrected for its size, and set against HSE06's band edges", "program": "VASP 6.6.1, with our DFT code for the band edges and the permittivity, and pydefect 0.10.1 for the correction", "known_error": "This sort of defect wasn't checked systematically, but donors' levels deeper than 0.1 eV were 0.4 eV from measured ones on average, and anion vacancies' 0.6 eV, and localised holes were up to 0.8 eV too deep; formation energies were 0.5 eV off for Schottky and Frenkel pairs, nearly all in halides, and a like calculation of neutral oxygen vacancies was 0.8 eV off."}, "notes": ["The remaining notes are on the crystal's structure and ground state.", "The gap in r²SCAN is typically 20 to 30% too narrow, by our tests."], "caution": "Some of these results are doubtful; see the notes after them.", "values": {"host_band_gap_eV": 4.01, "stable_charges": [0, -1], "further_charges_may_be_stable": true, "transition_levels": [{"charges": "0/-1", "above_valence_band_eV": 1.5, "below_conduction_band_eV": 2.5, "kind": "hole localised at the defect"}], "formation_energy_with_fermi_level_at_valence_band_top_eV": {"0": 1.7, "-1": 3.2}, "formation_energy_with_fermi_level_in_mid_gap_eV": 1.2, "growth_for_these_energies": {"favours_the_defect": "most", "chemical_potentials_from_elements_at_0_K_eV": {"K": -1.65}, "in_equilibrium_with": ["O₂ gas at 1000 K and 1 bar", "solid K₂SnO₃ from the Materials Project"]}, "opposite_growth": {"chemical_potentials_from_elements_at_0_K_eV": {"K": -0.13}, "in_equilibrium_with": ["solid K₂O from the Materials Project", "solid K₄SnO₃ from the Materials Project"], "adds_to_formation_energy_eV": 1.51}, "unpaired_electrons": {"0": 1, "-1": 0}, "capture_of_a_carrier": {"charge_before": 0, "captures": "electron", "zero_phonon_line_eV": 2.5, "relaxation_energy_eV": 1.14, "mean_phonon_energy_meV": 43, "huang_rhys_factor": 26.3, "classical_barrier_to_nonradiative_capture_eV": 0.41, "emission_peak_if_radiative_eV": 1.36, "emission_width_at_300_K_eV": 0.63}}, "structure": {"cell": {"a": 6.502, "b": 6.516, "c": 9.736, "alpha": 71.77, "beta": 79.76, "gamma": 67.15}, "sites": [["K", "2i", 0.2224, 0.4604, 0.1157], ["K", "2i", 0.2417, 0.2622, 0.5258], ["K", "2i", 0.2573, 0.9129, 0.3314], ["K", "2i", 0.2746, 0.0112, 0.9409], ["Sn", "2i", 0.2785, 0.6549, 0.7467], ["O", "2i", 0.0327, 0.7964, 0.8787], ["O", "2i", 0.1324, 0.66, 0.585], ["O", "2i", 0.4641, 0.3419, 0.8544], ["O", "2i", 0.4679, 0.8468, 0.6921]], "relaxed_in": "r²SCAN", "starting_structure": "a measured one from the Crystallography Open Database"}, "ground_state": {"method": "r²SCAN", "program": "our DFT code", "energy_above_hull_meV_per_atom": 0, "magnetic_order": "none"}, "notes_on_the_results": {"notes": ["Charges from +1 to −1 were calculated, in a supercell of 54 atoms whose images lie 10.7 Å apart. There, at one mean-value k-point, away from Γ, VASP relaxed eleven defect structures with PBEsol, and then, with r²SCAN, the best at each charge that the defect held. A relaxation stops, often at its first step in the second functional, once it is predicted to gain under 4 meV more in the first or 8 meV in the second, and that gain is counted. One that runs out of steps may have up to 50 meV left. The size correction (after Kumagai and Oba) uses a static permittivity of 6.7 to 8.1 by axis. Of three sites it is on the one that is lowest at a charge of −1, by 0.06 and 0.11 eV in PBEsol. Its other charges were started only there, and on another site its levels may differ. Of the four sites that K has, only three were calculated.", "Aligned by the mean electrostatic potential, HSE06's valence-band top lies 0.77 eV below r²SCAN's, and its conduction-band bottom 0.29 eV above r²SCAN's, whose gap is 2.96 eV with the supercell's settings. These values leave out spin–orbit coupling, which hardly changes the ground state's gap. Unless it is said below, a deep level stays put while those edges move, so its depth changes by that edge's shift.", "At the level (0/−1) the hole is localised on a pair of O that were 3.04 Å apart. Its energy is taken from the orbital that it empties, in the distorted cell with that orbital filled, since r²SCAN would spread it out, and moves with the valence-band top from r²SCAN to HSE06. It isn't known whether the defect can turn positive, since no starting structure put a second hole into the first one's distortion.", "At a charge of −1, its 5 nearest O (at first 2.69 to 3.17 Å away) move by 0.1 to 0.4 Å outwards. At a charge of 0 the defect has the localised hole. It is shared by two O, which close from 3.04 to 2.62 Å and hold 47% and 42% of its orbital.", "At a charge of 0 the defect can capture an electron from the conduction-band bottom, which frees 2.50 eV. The atoms then move, by 3.3 amu^½ Å in mass-weighted distance, and give 1.14 eV to phonons, so the emission peaks at 1.36 eV. Of that relaxation, 0.42 eV is the correction for the cell's size, mostly for the ions' polarisation beyond it. The motion and its forces are only those within the cell. By the forces that set off that motion, the phonons' mean energy is 43 meV, and so the Huang–Rhys factor is 26. That makes the band 0.52 eV wide at half its height in the cold, and 0.63 eV at 300 K. The two states' parabolas cross 0.41 eV up, which is the classical barrier to capture without light. Any error in HSE06's gap passes into these energies. Stiff modes rule the phonons' mean energy, so the Huang–Rhys factor is a lower bound. In our tests in GaN, this method's emission peaks were 0.15 to 0.9 eV too low.", "By this method a hole also traps itself in the perfect crystal, by 0.78 eV, so no more than the rest of its depth binds it to the defect.", "With the Fermi level at the valence-band top, the formation energy is 2.79 eV at a charge of +1. By these runs that charge is never stable, and in a larger cell the defect may not keep it.", "O₂ is taken as no richer than at 1000 K and 1 bar, and all else is at 0 K. With the Fermi level less than 0.81 eV below the conduction-band bottom its energy is below zero, so it would form until it had pushed the Fermi level back.", "HSE06 often makes so wide a gap too narrow, by a few tenths of an eV or, in the widest, by over 2 eV, so levels may lie further from one edge or both than is given, and one just inside the true gap may be missed. The edges' error also passes into the formation energies of charged states, and of those with a shallow or localised carrier."]}, "run_times": {"this_property": ["Our DFT code, r²SCAN single point (18 atoms, 32 k-points): 11 s on 4 vCPUs (AMD EPYC 9R14).", "Our DFT code, HSE06 single point with band energies (18 atoms, 32 k-points, bands at 1 k-point): 6.8 min on 16 vCPUs (AMD EPYC).", "Our DFT code, r²SCAN single point with band energies (18 atoms, 60 k-points, bands at 4 k-points): 9 s on 16 vCPUs (AMD EPYC).", "Our DFT code, r²SCAN DFPT Γ-point phonons, permittivity and Born charges with their ground state (18 atoms, 32 k-points, further k-points of its own for the field's response): 52 s on 16 vCPUs (AMD EPYC).", "pydefect, finite-size charge corrections, 18 runs: 2 to 3 s each on 4 vCPUs (Intel Xeon), summing to 38 s.", "Its runs, timed or not, include those on the perfect crystal, and any on an element, but not those behind its hull of competing phases."]}}